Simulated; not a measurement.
{"formula": "Sr6Ge2ON", "space_group": "Fm-3m", "property": "magnetic ground state among collinear orders", "method": {"name": "r²SCAN+rVV10", "program": "dft", "known_error": "On metals with no moment on V to Ni or in an f shell in our tests, it told rightly whether a magnet has a net moment or is an antiferromagnet in 4 of 7, gave moments to 7 of 18 that have no magnetic order, and made weak magnets' moments several times too large. Its competing phases and elements may have used any of our builds. Put on one zero, their energies agreed within 0.13 meV per atom in nine of ten, but about one magnetic run in fifty ended in another state."}, "structure": {"cell": {"a": 10.14}, "sites": [["Sr", "24e", 0.2514, 0, 0], ["Ge", "8c", 0.25, 0.25, 0.25], ["O", "4a", 0, 0, 0], ["N", "4b", 0.5, 0.5, 0.5]], "relaxed_in": "r²SCAN+rVV10", "starting_structure": "a calculated one from the Alexandria database"}, "values": {"magnetic_order": "none", "kind_of_order_is_decided_in_this_method": true, "net_moment_μB_per_formula_unit": 0.0}, "ground_state": {"method": "r²SCAN+rVV10", "program": "dft", "energy_above_hull_meV_per_atom": 6}, "notes_on_the_results": {"notes": ["No lower state came from starting with parallel or opposed spins. The first, coarse run had moments, which died in the relaxation."]}}